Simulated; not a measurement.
{"formula": "TbOsB4", "space_group": "Pbam", "property": "orbital make-up of the electronic states", "method": {"name": "r²SCAN, with Löwdin's projections of the states", "program": "our DFT code", "known_error": "In our tests on 61 crystals, our DFT code and VASP agreed within 0.05 eV on a centre and 1 point on a share nine times in ten, but another choice of orbitals often changes a share by 10 to 60% of itself, and typically moves a centre by 0.1 eV, or by 0.3 for an early metal's d and 0.7 for a metal's p."}, "notes": ["Our DFT code projects the states on free atoms' orbitals, made orthogonal by Löwdin's method, and our own script averages over energy, so counts and shares are approximate.", "A shell's centre is the mean energy of the middle 80% of its filled states, over all its element's atoms, and its marks are the means around their 10% and 90% points. Its count includes its share of the bonds, so a formally empty shell has one too.", "Energies are from the Fermi level, and states are counted down to −12 eV, or −17 for Tb 5d and B 2p. A shell may have gaps between its marks, so its centre is a mean and needn't be a level. Weight in a distant band can pull a mark far out, and the centre too.", "Densities of states are of both spins, and are converged to about 5%, except beside narrow peaks and in dips. Those at the Fermi level are averaged over about 0.1 eV, so beside a steep edge they take in its tail.", "The rest of the states lies in shells that aren't named, such as most elements' outer s, or in no orbital, as between the atoms. Most metals' empty p shells aren't projected on, so their neighbours' counts and shares take in part of that weight.", "The d shell of Tb is wide enough to take in part of the neighbours' states, so its weight in the filled states and at the Fermi level can be too high.", "These states are calculated without spin–orbit coupling, which would split Os 5d.", "The remaining notes are on the crystal's structure and ground state.", "Tb is calculated as trivalent, with its 4f electrons held in the core, so their moment and levels are left out. Its PAW file is pslibrary's, regenerated with an added f projector that was set by agreement with VASP.", "The ground state's values with spin–orbit coupling are our DFT code's without it, plus the changes that VASP finds in r²SCAN, since our DFT code can't add it with our PAW files that hold 4f electrons in the core."], "values": {"filled_shells": {"Tb 5d": {"electrons_per_atom": 2.1, "centre_eV": -4.54, "lower_mark_eV": -10.1, "upper_mark_eV": -1.4}, "Os 5d": {"electrons_per_atom": 6.7, "centre_eV": -3.7, "lower_mark_eV": -7.5, "upper_mark_eV": -1.0}, "B 2p": {"electrons_per_atom": 2.5, "centre_eV": -5.13, "lower_mark_eV": -10.0, "upper_mark_eV": -2.1}}, "states_at_the_fermi_level_per_eV_per_atom": 0.13, "mean_states_per_eV_per_atom_in_ranges_from_the_fermi_level": {"−1.5 to 0 eV": 0.2, "−0.3 to 0 eV": 0.11, "0 to 0.3 eV": 0.19, "0 to 1.5 eV": 0.21}, "shares_at_the_fermi_level_percent": {"Os 5d": 44, "B 2p": 35, "Tb 5d": 17, "the rest": 4}, "states_at_the_fermi_level_per_eV_per_atom_of_its_element": {"Tb 5d": 0.14, "Os 5d": 0.35, "B 2p": 0.071}}, "structure": {"cell": {"a": 5.966, "b": 11.544, "c": 3.572}, "sites": [["Tb", "4g", 0.1277, 0.1502, 0], ["Os", "4g", 0.1404, 0.4068, 0], ["B", "4h", 0.0253, 0.6908, 0.5], ["B", "4h", 0.1121, 0.5464, 0.5], ["B", "4h", 0.1372, 0.9699, 0.5], ["B", "4h", 0.2122, 0.8146, 0.5]], "relaxed_in": "r²SCAN", "starting_structure": "a calculated one from the Materials Project"}, "ground_state": {"method": "r²SCAN", "program": "our DFT code", "energy_above_hull_meV_per_atom": 0, "magnetic_order_without_4f_moments": "none"}, "notes_on_the_results": {"notes": ["Within 1.5 eV of the Fermi level the density of states, per eV and atom and averaged over about 0.1 eV, is highest (0.37) at −0.80 eV. It stays above half of that from −1.18 to −0.48 eV. Within 1.5 eV of the Fermi level it is lowest (0.10) at −0.20 eV."]}, "run_times": {"this_property": ["Our DFT code, r²SCAN single point with density of states (24 atoms, 180 k-points, 1,188-point k-mesh for the density of states): 53 s on 16 vCPUs (AMD EPYC)."]}}